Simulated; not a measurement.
{"formula": "Ga3AlN4", "space_group": "P-43m", "property": "electric field gradients and quadrupole couplings", "method": {"name": "r²SCAN", "program": "dft", "known_error": "In our tests on 74 crystals, 83 quadrupole couplings of various elements lay typically 10% from the measured ones, and within 25% four times in five, though small ones can be far off."}, "notes": ["The gradients are for atoms at rest. Vzz is the tensor's principal value of largest size. A coupling is the size of eQVzz/h, for the isotope's tabulated quadrupole moment Q (Stone, IAEA, INDC(NDS)-0833, 2021).", "The remaining notes are on the crystal's structure and ground state.", "The gap in r²SCAN is typically 20 to 30% too narrow, by our tests."], "values": {"sites": {"Ga": {"Vzz_1e21_V_per_m2": 1.09, "asymmetry": 0.0, "Vzz_axis": "along ⟨100⟩", "isotope": "69Ga", "quadrupole_coupling_size_MHz": 4.49, "highest_NQR_line_MHz": 2.25}, "Al": {"Vzz_1e21_V_per_m2": 0.0}, "N": {"Vzz_1e21_V_per_m2": -1.62, "asymmetry": 0.0, "isotope": "14N", "quadrupole_coupling_size_MHz": 0.799, "highest_NQR_line_MHz": 0.599}}}, "structure": {"cell": {"a": 4.466}, "sites": [["Ga", "3c", 0, 0.5, 0.5], ["Al", "1a", 0, 0, 0], ["N", "4e", 0.2447, 0.2447, 0.2447]], "relaxed_in": "r²SCAN", "starting_structure": "a calculated one from the Open Quantum Materials Database"}, "ground_state": {"method": "r²SCAN", "program": "dft", "energy_above_hull_meV_per_atom": 12, "magnetic_order": "none"}, "notes_on_the_results": {"notes": ["Among the atoms of Ga, Vzz lies along 3 different directions.", "By Löwdin's projections, Ga's p orbital along the axis of Vzz holds 0.47 electrons, and the two across it 0.48 each on average. These counts move charge from anions to cations, so they compare only between sites with like neighbours, and to about 0.03 electron. In our tests an imbalance of under 0.2 electron followed the gradient poorly.", "The remaining notes are on the crystal's structure and ground state.", "Another structure of this formula, one from the Materials Project in space group Pm, lies 8 meV per atom below the crystal."]}, "run_times": {"this_property": ["r²SCAN single point with electric field gradients (8 atoms, 500 k-points): 5 s on 4 vCPUs (AMD EPYC).", "r²SCAN single point (8 atoms, 500 k-points): 6 s on 4 vCPUs (AMD EPYC).", "Together these used 44 vCPU-seconds."]}}